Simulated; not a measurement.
{"formula": "CdSiP2", "space_group": "I-42d", "property": "spin–orbit splittings at the band edges", "method": {"name": "r²SCAN with spin–orbit coupling", "program": "dft", "known_error": "In our tests on 11 semiconductors with no atom heavier than tellurium, r²SCAN's split-off energies were typically 5% under the measured ones (in Carrier and Wei, arXiv:cond-mat/0403409), while its gaps are usually too narrow, and its spin splittings have had only one test against measurement (Sakano et al., arXiv:1205.3005)."}, "notes": ["The bands, and so the gap, were made self-consistent with spin–orbit coupling, with no atom moved.", "The remaining notes are on the crystal's structure and ground state.", "The gap in r²SCAN is typically 20 to 30% too narrow, by our tests."], "structure": {"cell": {"a": 5.696, "c": 10.476}, "sites": [["Cd", "4a", 0, 0, 0], ["Si", "4b", 0, 0, 0.5], ["P", "8d", 0.2963, 0.25, 0.125]], "relaxed_in": "r²SCAN", "starting_structure": "a calculated one from the Open Quantum Materials Database"}, "values": {"r²SCAN_gap_without_the_coupling_eV": 1.6, "r²SCAN_gap_with_the_coupling_eV": 1.6, "valence_top_at": "Γ", "conduction_bottom_at": "Γ", "valence_spin_splitting_meV": 0, "valence_spin_splitting_coefficient_α_eV_Å": 0.05, "conduction_spin_splitting_meV": 1, "conduction_spin_splitting_coefficient_α_eV_Å": 0.1}, "measured": ["Measured: band gap 2.2 eV.", "Measured: band gap 2.2 eV (chalcopyrite, 0 K).", "Measured: band gap 2.2 eV (chalcopyrite, 298 K)."], "ground_state": {"method": "r²SCAN", "program": "dft", "energy_above_hull_meV_per_atom": 0, "magnetic_order": "none"}, "notes_on_the_results": {"notes": ["Without the coupling, the valence edge at Γ has three levels within 277 meV. With it, the second pair of levels there lies 255 meV lower than the first, and the third 307 meV lower. The closest fit to one threefold level has a split-off energy of 72 meV. That doesn't count as a value, since unrelated levels can fit an energy so far under their spread by chance.", "Without the coupling, the conduction edge isn't a threefold level that lies clear of the other bands, so it gets no split-off energy.", "Spins at the valence edge: the band's two branches lie within 1 meV of each other. Near Γ they part by 2αk, with a linear coefficient α of 0.05 eV Å across [0 0 1] and next to nothing along it. The spins turn the opposite way to k as k goes round the point, in Dresselhaus's pattern. Their component along any one axis makes up at most 50% of their squared length, with each direction of k weighted by its splitting squared.", "Spins at the conduction edge: the band's two branches lie within 1 meV of each other. Near Γ they part by 2αk, with a linear coefficient α of 0.10 eV Å across [0 0 1] and next to nothing along it. The spins turn the opposite way to k as k goes round the point, in Dresselhaus's pattern. Their component along any one axis makes up at most 50% of their squared length, with each direction of k weighted by its splitting squared."]}, "run_times": {"this_property": ["r²SCAN+SOC single point with band energies (8 atoms, 75 k-points, with a search for the band edges): 46 s on 16 vCPUs (Intel Xeon)."]}}